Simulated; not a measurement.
{"fragment": "Mo(PhEt)2", "formula": "MoC16H20", "covered_by": "CO*, 16 in the cell, or 9.1 a nm²", "abbreviations": {"PhEt": "ethylbenzene, C8H10"}, "face": "Mo(110)", "about": "Part of a network of reactions for the thermal atomic layer deposition of Mo on itself. The slab was cut from the crystal at rev-vdW-DF2's lattice (a = 3.149 Å), and is 6.7 Å thick, with its lowest 50% of atoms held. In rev-vdW-DF2's tests of this slab with Cl, CO and an adatom, a finer k-mesh than the energies' moved an energy of adsorption by up to 0.03 eV (1.5%), a wider cell (where the site was the same) by 0.02 eV (0.8%), and more held layers by 0.02 eV (0.9%), where the percentages are of those energies' mean size. ", "method": "Plane-wave PAW DFT in our DFT code. rev-vdW-DF2 made the structures and vibrations, from starts that learned potentials proposed, and r²SCAN+rVV10, optB88-vdW and RPBE are single points on those structures. optB88-vdW is close kin to rev-vdW-DF2, so their agreement shows little. RPBE has no dispersion, so it binds large fragments too weakly, to the slab and to each other. A star marks what is adsorbed. Energies are electronic, with no zero-point energy unless they say so. PET-MAD ran with D3 dispersion. The slab is Mo100, with its lowest 50 atoms held, in a cell of 1.75 nm² by 27.5 Å, with a dipole correction. Its k-mesh is 2×2 shifted for structures and 3×3 for energies, which are extrapolated from a Gaussian smearing of 0.2 eV. Each energy had a search for lower electronic states. rev-vdW-DF2's also tested for a magnet, and the other methods have spin only where it found one. In a bond or a structure the slab's atoms are marked (s) and the layer's (l), and z is from the slab's highest atom under the layer alone. Atoms count as bonded within 1.22 times the sum of their covalent radii plus 0.1 Å, and hollows of different stacking aren't told apart. Wavenumbers are with the slab held still, so by the reduced mass the stretch of a bond to one of its atoms is too low, by up to about half where that atom is much the lighter. The layer is held still too, so the stretch of a heavy atom's bond to one of its light atoms can be several times too low. The layer's copies are spectators, and whatever the equation names is added to them. Every structure has that same count, which stay whole on the slab but are arranged anew, and its energy is taken against the layer alone, as its own search arranged it, which needn't be the lowest way. What is added can squeeze the spectators into the rest of a small cell, which can cost more than on a wide face at this coverage. Only a metal atom that is added, bare or in a complex, may bond to spectators, and not if one of its ligands is their like. Any other bond to one counts as another species, and so as another step. Whether such a layer would form, or last at a process's temperature, isn't tested here.", "the_layer_alone_in_rev-vdW-DF2": {"copies_by_their_bonds": {"C to 1 Mo": 5, "C to 3 Mo": 4, "C to 2 Mo": 3, "C to 2 Mo; O to 1 Mo": 2, "C to 3 Mo; O to 1 Mo": 1, "C to 4 Mo; O to 2 Mo": 1}}, "known_errors": ["Against 9 binding energies of H, O and small molecules on Ru, Rh and Ir, derived from measurements, the mean absolute error was 0.33 eV (29% of the mean size) in rev-vdW-DF2, 0.49 (43%) in r²SCAN+rVV10, 0.33 (29%) in optB88-vdW and 0.29 (25%) in RPBE. In rev-vdW-DF2, all of them were too strong. RPBE's error is mostly that of NH₃ and two alkanes, which it binds too weakly or not at all. In rev-vdW-DF2, 7 differences between them of over 0.2 eV (0.61 on average) were 25% off, and 100% had the right sign. So rev-vdW-DF2 missed our pass mark (0.2 eV and 25%, with differences under 50% off and 85% right in sign). Trends between faces are barely tested. No measured case had a halogen, a precursor or a large ligand, or was on Mo or a compound.", "In all 26 whole reactions that were checked against tabulated enthalpies (of metal halides, carbonyls and RuO₄), all four methods put the way from the gaseous precursor to the film too far uphill, by a mean 1.6 to 1.9 eV a molecule (47% to 57% of the mean size). Their spread doesn't show this error, and how it's shared among the steps is unknown.", "That check is of clean faces. Among spectators only two values were checked, water's binding among O on Ru and CO's barrier to burning among O on Rh (with 0.44 of a layer, against the measured 0.5), and the mean absolute error was 0.18 eV (20% of the mean size) in rev-vdW-DF2, 0.33 (37%) in r²SCAN+rVV10, 0.18 (21%) in optB88-vdW and 0.27 (30%) in RPBE. These are too few for a pass.", "A lower arrangement may exist. A fragment that is no step's reactant has seldom had such a start.", "Of 161 random states and tops on covered faces, a search twice as long from another seed found one lower by over 0.1 eV for 29 (18%), by 1.12 eV at most, and only a higher one for 25. It found one for 1 of the 2 that had none.", "In 14 random cases with no spin in the narrower cells, VASP's r²SCAN+rVV10 gave the saddles' heights over their two ends within 0.008 eV of this program's on average (1.0% of their mean size), and 0.04 eV at worst."], "search": "The learned potential PET-MAD relaxed 56 starts, and then 80 changes to the lowest. The starts brought the free molecule down onto the layer or into a hole in it, or took its poses from the clean face, so a lower form may lie behind a barrier. One more had DFT's state on the clean face, held while the spectators settled. Another learned potential relaxed the lowest again. DFT relaxed 5 of the proposed structures.", "reaction": "Mo(PhEt)2(g) → Mo(PhEt)2*", "its_energy_eV": {"covered": {"rev-vdW-DF2": -2.04, "r²SCAN+rVV10": -2.38, "optB88-vdW": -2.36, "RPBE": -0.91, "range": "1.47 eV, 76% of their mean size (0.34 eV without RPBE)", "signs": "agree"}, "clean": {"rev-vdW-DF2": -2.2, "r²SCAN+rVV10": -2.51, "optB88-vdW": -2.11, "RPBE": 0.21}}, "rise_from_the_clean_face_eV": {"rev-vdW-DF2": 0.16, "r²SCAN+rVV10": 0.13, "optB88-vdW": -0.25, "RPBE": -1.13, "range": "1.29 eV, 309% of their mean size (0.41 eV without RPBE)", "signs": "differ"}, "in_rev-vdW-DF2": {"bonded": "it lies clear of the slab", "bonded_on_the_clean_face": "C to 1 Mo (×3); C to 3 Mo; C to 2 Mo", "bonds_to_the_slab_Å": "none, and the nearest contact is 3.52 Å", "own_bonds_Å": {"C2–C6": 1.52, "Mo1–C9": 2.32, "C6–C9": 1.51, "Mo1–C10": 2.29, "C9–C10": 1.43, "Mo1–C12": 2.29, "C10–C12": 1.43, "Mo1–C14": 2.3, "C12–C14": 1.42, "Mo1–C16": 2.27, "C14–C16": 1.42, "Mo1–C18": 2.27, "C9–C18": 1.43, "C16–C18": 1.42, "C20–C24": 1.53, "Mo1–C27": 2.29, "C24–C27": 1.5, "Mo1–C28": 2.27, "C27–C28": 1.43, "Mo1–C30": 2.28, "C28–C30": 1.42, "Mo1–C32": 2.28, "C30–C32": 1.42, "Mo1–C34": 2.28, "C32–C34": 1.43, "Mo1–C36": 2.28, "C27–C36": 1.43, "C34–C36": 1.43}, "bader_charge_e": 0.93, "bader_charges_e": {"Mo1": 1.22, "C2": 0.03, "C6": 0.06, "C9": -0.09, "C10": -0.13, "C12": -0.12, "C14": -0.1, "C16": -0.1, "C18": -0.11, "C20": 0.03, "C24": 0.07, "C27": -0.1, "C28": -0.12, "C30": -0.11, "C32": -0.12, "C34": -0.13, "C36": -0.13}, "work_function_eV": {"the_layer_alone": 6.41, "with_it": 4.17}, "moment_of_the_cell_μB": 0.96, "wavenumbers_cm-1": "32 35 40 50 59 61 64 74 90 109 118 132 160 211 230 236 247 307 315 334 345 364 385 393 416 428 429 478 486 533 563 604 608 633 660 746 750 758 779 780 788 827 840 856 868 880 896 919 928 953 966 979 988 995 1003 1005 1014 1041 1057 1068 1070 1121 1126 1135 1137 1177 1184 1230 1254 1272 1292 1300 1330 1363 1364 1366 1375 1388 1392 1414 1424 1430 1437 1446 1447 1453 1455 1458 1463 1495 1500 2917 2946 2947 2950 2973 2997 3006 3018 3022 3030 3085 3098 3100 3101 3105 3109 3113 3114 3118 3123", "to_the_nearest_spectators_Å": ["H19–O(l) 2.36", "H29–O(l) 2.43", "H17–O(l) 2.55"], "structure_Å": "Mo1 0.00 0.00 5.92; C2 -4.04 -0.33 6.78; H3 -4.96 -0.92 6.71; H4 -4.30 0.61 7.29; H5 -3.33 -0.88 7.42; C6 -3.47 -0.09 5.38; H7 -3.37 -1.05 4.85; H8 -4.19 0.50 4.79; C9 -2.15 0.64 5.32; C10 -1.68 1.50 6.35; H11 -2.25 1.60 7.27; C12 -0.46 2.23 6.20; H13 -0.11 2.87 7.00; C14 0.31 2.09 5.01; H15 1.26 2.62 4.90; C16 -0.13 1.20 4.00; H17 0.49 1.06 3.11; C18 -1.34 0.48 4.15; H19 -1.65 -0.23 3.39; C20 -0.96 -4.66 6.03; H21 -0.81 -4.83 7.11; H22 -1.77 -5.32 5.69; H23 -0.05 -4.96 5.51; C24 -1.31 -3.20 5.74; H25 -1.52 -3.08 4.67; H26 -2.23 -2.92 6.28; C27 -0.20 -2.27 6.15; C28 0.87 -1.98 5.24; H29 0.83 -2.39 4.23; C30 1.95 -1.14 5.61; H31 2.73 -0.90 4.89; C32 1.98 -0.55 6.91; H33 2.78 0.14 7.18; C34 0.92 -0.83 7.83; H35 0.92 -0.36 8.81; C36 -0.15 -1.69 7.45; H37 -0.97 -1.87 8.14; O(l) -0.23 -1.48 1.99; O(l) 0.09 -4.29 2.92; O(l) 3.01 0.99 2.72"}, "notes": ["Mo(PhEt)2* is bound differently on the clean face (C to 1 Mo (×3); C to 3 Mo; C to 2 Mo), so the two faces' values are of unlike states."], "doubts": ["Some of these results are doubtful; see the notes after them."], "notes_on_the_results": {"doubts": ["Mo(PhEt)2* has no bond to the surface, but a Bader charge of +0.93 e in rev-vdW-DF2. The energy of such a transfer of charge depends on the cell's area, and these functionals tend to overstate it."]}, "run_times": ["a search for a fragment's layers with the learned potential PET-MAD (166 atoms): 9,360 s on 16 vCPUs (AMD EPYC).", "anneals by molecular dynamics, and relaxations with a learned potential, and not DFT (132 atoms): 78 s on one shared H100.", "relaxations with a learned potential, and not DFT, 2 runs (132 to 169 atoms): 2 to 3 s each on one shared H100.", "rev-vdW-DF2 relaxation of a slab in our DFT code, 9 runs (132 to 169 atoms): 332 to 8,614 s each on 16 vCPUs (AMD EPYC, Intel Xeon).", "rev-vdW-DF2 single point on a slab in our DFT code, with a search for lower electronic states, 2 runs (132 atoms): 164 to 453 s each on 16 vCPUs (AMD EPYC, Intel Xeon).", "a search for a fragment's poses with the learned potential PET-MAD (137 atoms): 719 s on 16 vCPUs (AMD EPYC).", "a search for a fragment's poses among spectators with the learned potential PET-MAD (169 atoms): 1,618 s on 16 vCPUs (Intel Xeon).", "a search for spectators' places around a held fragment with the learned potential PET-MAD (169 atoms): 521 s on 16 vCPUs (Intel Xeon).", "a run of our DFT code that needed more memory (132 atoms): 203 s on 16 vCPUs (AMD EPYC).", "rev-vdW-DF2 single point on a slab in our DFT code, with a search for lower electronic states, 2 runs (132 to 169 atoms): 812 to 1,333 s each on 32 vCPUs (Intel Xeon).", "r²SCAN+rVV10 single point on a slab in our DFT code, with a search for lower electronic states (132 atoms): 353 s on 16 vCPUs (AMD EPYC).", "optB88-vdW single point on a slab in our DFT code, with a search for lower electronic states (132 atoms): 203 s on 16 vCPUs (Intel Xeon).", "RPBE single point on a slab in our DFT code, with a search for lower electronic states (132 atoms): 350 s on 16 vCPUs (Intel Xeon).", "rev-vdW-DF2 force constants of an adsorbate by finite differences in our DFT code, 7 runs (169 atoms): 2,998 to 8,410 s each on 16 vCPUs (AMD EPYC, Intel Xeon).", "r²SCAN+rVV10 single point on a slab in our DFT code, with a search for lower electronic states (169 atoms): 738 s on 32 vCPUs (Intel Xeon).", "optB88-vdW single point on a slab in our DFT code, with a search for lower electronic states (169 atoms): 501 s on 32 vCPUs (Intel Xeon).", "RPBE single point on a slab in our DFT code, with a search for lower electronic states (169 atoms): 222 s on 32 vCPUs (AMD EPYC)."]}